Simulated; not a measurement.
{"material": "amorphous B₀.₆Y₀.₄O₁.₂₉N₀.₁₄ on Si₃Ge", "family": "amorphous insulators on silicon, germanium and other cubic channels", "design": {"channel": "Si3Ge", "host": "B", "guest": "Y", "share": 0.4, "nitrogen": 0.1}, "what": "one periodic stack of amorphous B₀.₆Y₀.₄O₁.₂₉N₀.₁₄ and Si₃Ge(001), with two interfaces", "formula": "Y22B33Ge24N9O85Si64", "method": "A stack is periodic, with two abrupt interfaces on Si₃Ge(001), and has no native oxide, interlayer, hydrogen or fixed charge. The insulator has just enough extra anions to take the electrons of the faces' cut bonds. The channel is an unstrained, ordered cell of eight atoms, and not a random alloy. The insulator was melted and quenched between the faces by the learned potential PET-MAD, with every mass set to 25 u, under restraints that keep the channel whole, its back bonds free of anions, the anions apart and the film unpolarised. Then r²SCAN relaxed it for up to about eight steps at one k-point, with the channel's inner planes held, and lined up the two sides by the potentials at their atoms. The insulator's edges are medians over 6 cells of the glass alone, which PET-MAD quenched and r²SCAN relaxed. They are from PBE0 with 1/ε∞ of exact exchange, in one snapshot of PET-MAD's zero-point and 300 K vibrations. The channel's edges are HSE06's at r²SCAN's lattice, with the valence edge raised as spin–orbit coupling raises r²SCAN's. The code is our DFT code, but for the channel's lattice and spin–orbit shift and the glass's ε∞, which are VASP's.", "check_against_measurements": {"summary": "This method failed its check, against internal photoemission from one group on 12 channels and photoemission from seven groups on silicon. Between channels, a change in the insulator's conduction edge over the channel's valence edge was 0.68 eV off (root mean square), where 0.5 was allowed and predicting no change gives 0.70. A change of insulator was 0.69 eV off for electrons, against 0.64, and 0.87 for holes, against 0.92. Without silica, both were about twice as far off as predicting no change. Against internal photoemission, the conduction edges of insulators other than silica lay 0.5 eV too low on silicon, on average, and 0.5 eV too high on germanium. Barriers for holes were 0.7 eV too high on average, and Al₂O₃'s and HfO₂'s on silicon 0.9 to 2.3 eV too high. Nine of the alloy channels weren't compared, SiGe among them. The channel's gap, which the barrier for electrons subtracts, is unchecked, as are the density, the permittivity and the bonds.", "properties": {}}, "caveats": ["The potential feels no long-range field, and it sets where the ions near the interface end up, and so the interface's dipole. Melting eight pairs again in r²SCAN moved their mean barriers by up to 0.7 eV, and the standard errors leave that out.", "A stack has a gap if r²SCAN gives it over 0.3 eV at its one k-point. The others are averaged in, and the mean is unsound if they are the majority.", "By our own rule, a cell is partly crystallised if its cations' strongest Bragg peak is over half a perfect crystal's. Glassy ones have 0.15 to 0.4 of it, and some lie between.", "The hybrid's gaps of these glasses can miss those of real films by about 2 eV either way. Silica's is 9.9 eV against a measured 8.9 (Afanas'ev and Stesmans, 2000)."], "this_stack": {"electron_barrier_ev": 2.823, "hole_barrier_ev": 3.122, "r2scan_gap_at_one_k_point_ev": 1.206}, "mean_of_all_stacks": {"electron_barrier_ev": 2.409, "hole_barrier_ev": 3.536, "percent_with_a_gap": 90.0}, "partly_crystallised": false, "strongest_bragg_peak_of_the_cations": 0.14, "mean_atom_of_the_channel_faces": {"bonds_to_insulator_anions": 2.0, "bonds_to_insulator_cations": 0.0, "bonds_along_the_face": 0.0, "share_with_under_four_bonds": 0.0}, "largest_force_left_ev_angstrom": 0.765, "quench_ps": 14.1, "structure_from_learned_potential": {"lattice_angstrom": [[10.99, 0.0, 0.0], [0.0, 10.99, 0.0], [0.0, 0.0, 31.93]], "sites_fractional": [["Si", 0.0096, 0.0361, 0.436], ["Si", 0.229, 0.2262, 0.429], ["Si", 0.9687, 0.4755, 0.434], ["Si", 0.2819, 0.7835, 0.4342], ["Si", 0.486, 0.9909, 0.4291], ["Si", 0.7638, 0.2715, 0.425], ["Si", 0.5297, 0.5263, 0.4354], ["Si", 0.7504, 0.7207, 0.4237], ["Ge", 0.1195, 0.375, 0.3908], ["Si", 0.3746, 0.1268, 0.387], ["Ge", 0.1164, 0.8756, 0.3953], ["Si", 0.3787, 0.6301, 0.3931], ["Ge", 0.6154, 0.3786, 0.3873], ["Si", 0.879, 0.1311, 0.3868], ["Ge", 0.6305, 0.8752, 0.3887], ["Si", 0.8862, 0.6143, 0.3836], ["Si", 0.0022, 0.2527, 0.3436], ["Ge", 0.2457, 0.9966, 0.3457], ["Si", 0.0043, 0.7513, 0.3454], ["Ge", 0.2515, 0.5033, 0.3478], ["Si", 0.4974, 0.2494, 0.3442], ["Ge", 0.7535, 0.0032, 0.3445], ["Si", 0.4999, 0.749, 0.3456], ["Ge", 0.7484, 0.4988, 0.3425], ["Si", 0.1236, 0.1264, 0.3012], ["Si", 0.3764, 0.3736, 0.3012], ["Si", 0.1236, 0.6264, 0.3012], ["Si", 0.3764, 0.8736, 0.3012], ["Si", 0.6236, 0.1264, 0.3012], ["Si", 0.8764, 0.3736, 0.3012], ["Si", 0.6236, 0.6264, 0.3012], ["Si", 0.8764, 0.8736, 0.3012], ["Si", 0.9986, 0.0014, 0.2591], ["Si", 0.2514, 0.2486, 0.2591], ["Si", 0.9986, 0.5014, 0.2591], ["Si", 0.2514, 0.7486, 0.2591], ["Si", 0.4986, 0.0014, 0.2591], ["Si", 0.7514, 0.2486, 0.2591], ["Si", 0.4986, 0.5014, 0.2591], ["Si", 0.7514, 0.7486, 0.2591], ["Ge", 0.1236, 0.3736, 0.2161], ["Si", 0.3764, 0.1264, 0.2161], ["Ge", 0.1236, 0.8736, 0.2161], ["Si", 0.3764, 0.6264, 0.2161], ["Ge", 0.6236, 0.3736, 0.2161], ["Si", 0.8764, 0.1264, 0.2161], ["Ge", 0.6236, 0.8736, 0.2161], ["Si", 0.8764, 0.6264, 0.2161], ["Si", 0.9986, 0.2486, 0.1721], ["Ge", 0.2514, 0.0014, 0.1721], ["Si", 0.9986, 0.7486, 0.1721], ["Ge", 0.2514, 0.5014, 0.1721], ["Si", 0.4986, 0.2486, 0.1721], ["Ge", 0.7514, 0.0014, 0.1721], ["Si", 0.4986, 0.7486, 0.1721], ["Ge", 0.7514, 0.5014, 0.1721], ["Si", 0.1236, 0.1264, 0.1291], ["Si", 0.3764, 0.3736, 0.1291], ["Si", 0.1236, 0.6264, 0.1291], ["Si", 0.3764, 0.8736, 0.1291], ["Si", 0.6236, 0.1264, 0.1291], ["Si", 0.8764, 0.3736, 0.1291], ["Si", 0.6236, 0.6264, 0.1291], ["Si", 0.8764, 0.8736, 0.1291], ["Si", 0.0001, 1.0, 0.0844], ["Si", 0.2507, 0.2494, 0.0865], ["Si", 0.9921, 0.5098, 0.0867], ["Si", 0.2511, 0.7472, 0.087], ["Si", 0.4983, 0.0055, 0.0867], ["Si", 0.7609, 0.2397, 0.0889], ["Si", 0.5007, 0.4994, 0.0869], ["Si", 0.7516, 0.7502, 0.0854], ["Ge", 0.1107, 0.3707, 0.0473], ["Si", 0.3856, 0.1388, 0.0426], ["Ge", 0.1191, 0.8622, 0.042], ["Si", 0.3802, 0.6276, 0.0437], ["Ge", 0.6328, 0.3646, 0.0507], ["Si", 0.8794, 0.1275, 0.0401], ["Ge", 0.6292, 0.8829, 0.044], ["Si", 0.8766, 0.636, 0.0391], ["Si", 0.9741, 0.2798, 0.9982], ["Ge", 0.2749, 0.9804, 0.0074], ["Si", 0.0179, 0.7314, 0.9897], ["Ge", 0.2237, 0.5162, 0.0057], ["Si", 0.536, 0.2426, 0.0008], ["Ge", 0.7292, 0.0282, 0.9951], ["Si", 0.4878, 0.7736, 0.0038], ["Ge", 0.757, 0.4815, 0.0038], ["N", 0.5282, 0.5006, 0.4889], ["B", 0.4625, 0.4765, 0.7962], ["O", 0.729, 0.8859, 0.6796], ["B", 0.498, 0.2979, 0.8427], ["Y", 0.5408, 0.7588, 0.7814], ["O", 0.158, 0.1837, 0.5927], ["B", 0.4921, 0.1414, 0.6367], ["Y", 0.9133, 0.6543, 0.5236], ["O", 0.0713, 0.1434, 0.659], ["O", 0.8161, 0.014, 0.7327], ["B", 0.4839, 0.9422, 0.8446], ["B", 0.3038, 0.4112, 0.8527], ["O", 0.9948, 0.2653, 0.8702], ["O", 0.3851, 0.8687, 0.9835], ["Y", 0.6458, 0.1093, 0.9036], ["O", 0.5805, 0.36, 0.6858], ["B", 0.9154, 0.0663, 0.5231], ["B", 0.6007, 0.1633, 0.4872], ["Y", 0.384, 0.0759, 0.7491], ["O", 0.6862, 0.3669, 0.5858], ["O", 0.9827, 0.5237, 0.8877], ["O", 0.1385, 0.2261, 0.5194], ["O", 0.1617, 0.7055, 0.6754], ["Y", 0.1088, 0.3349, 0.6784], ["N", 0.648, 0.5292, 0.9621], ["Y", 0.4777, 0.3752, 0.5587], ["B", 0.1891, 0.2279, 0.7623], ["O", 0.4609, 0.5192, 0.9245], ["O", 0.2202, 0.8131, 0.5495], ["B", 0.2054, 0.6045, 0.6853], ["B", 0.2433, 0.0913, 0.9281], ["O", 0.7376, 0.9837, 0.8539], ["O", 0.4877, 0.5946, 0.6488], ["B", 0.1024, 0.1705, 0.555], ["O", 0.2144, 0.8566, 0.8899], ["O", 0.8101, 0.5584, 0.7572], ["B", 0.8749, 0.2348, 0.8591], ["O", 0.8631, 0.3708, 0.4418], ["O", 0.1886, 0.0717, 0.8889], ["Y", 0.8961, 0.0396, 0.6681], ["B", 0.9131, 0.5826, 0.8589], ["O", 0.0316, 0.9501, 0.8629], ["Y", 0.7167, 0.909, 0.4993], ["B", 0.373, 0.2417, 0.8982], ["B", 0.7461, 0.6018, 0.7212], ["O", 0.2767, 0.31, 0.8799], ["O", 0.4997, 0.0074, 0.8083], ["O", 0.2074, 0.0148, 0.9584], ["O", 0.0571, 0.4645, 0.6299], ["O", 0.0009, 0.0959, 0.5522], ["O", 0.4394, 0.5691, 0.5763], ["O", 0.4234, 0.5856, 0.7821], ["B", 0.7611, 0.462, 0.5719], ["O", 0.486, 0.986, 0.8851], ["O", 0.2946, 0.6489, 0.9169], ["B", 0.539, 0.4616, 0.9526], ["O", 0.3876, 0.8882, 0.4459], ["O", 0.3769, 0.942, 0.6969], ["N", 0.3055, 0.8677, 0.763], ["O", 0.9601, 0.8765, 0.6368], ["O", 0.7221, 0.2822, 0.76], ["Y", 0.8312, 0.7287, 0.6317], ["N", 0.735, 0.5196, 0.5315], ["Y", 0.5213, 0.8428, 0.6573], ["B", 0.2402, 0.7945, 0.787], ["O", 0.7964, 0.0621, 0.536], ["Y", 0.1295, 0.6761, 0.8739], ["O", 0.4985, 0.3543, 0.9689], ["O", 0.1722, 0.7311, 0.8094], ["N", 0.5762, 0.8315, 0.5377], ["O", 0.1116, 0.617, 0.9838], ["O", 0.0448, 0.7918, 0.5059], ["B", 0.1409, 0.9512, 0.8824], ["O", 0.7716, 0.9767, 0.9446], ["O", 0.0608, 0.2479, 0.9598], ["O", 0.2982, 0.3598, 0.54], ["O", 0.557, 0.0484, 0.4714], ["O", 0.1995, 0.9943, 0.6259], ["O", 0.4681, 0.1679, 0.679], ["Y", 0.8446, 0.8537, 0.8952], ["O", 0.7, 0.6764, 0.8094], ["O", 0.8744, 0.3814, 0.9824], ["O", 0.2496, 0.7378, 0.4824], ["O", 0.0112, 0.6528, 0.5927], ["O", 0.7879, 0.1799, 0.6384], ["O", 0.521, 0.2306, 0.7437], ["B", 0.6498, 0.6551, 0.9447], ["O", 0.5852, 0.2551, 0.8148], ["N", 0.4164, 0.3992, 0.8293], ["N", 0.8532, 0.503, 0.6001], ["O", 0.7277, 0.7051, 0.9195], ["B", 0.6645, 0.7938, 0.5675], ["N", 0.6174, 0.1376, 0.9761], ["O", 0.2901, 0.2829, 0.4711], ["O", 0.6442, 0.7648, 0.609], ["O", 0.7968, 0.5843, 0.6829], ["Y", 0.7049, 0.0746, 0.7959], ["O", 0.2462, 0.2417, 0.7252], ["Y", 0.4041, 0.7348, 0.5389], ["O", 0.0811, 0.2796, 0.7745], ["O", 0.6964, 0.2109, 0.4654], ["B", 0.3586, 0.8442, 0.7226], ["O", 0.8501, 0.5198, 0.8265], ["O", 0.79, 0.7927, 0.5568], ["B", 0.9808, 0.5337, 0.6069], ["B", 0.162, 0.7855, 0.513], ["B", 0.7797, 0.5938, 0.7988], ["B", 0.6023, 0.3056, 0.773], ["O", 0.3328, 0.1742, 0.9326], ["B", 0.2431, 0.2928, 0.5117], ["B", 0.1443, 0.101, 0.6265], ["O", 0.9853, 0.785, 0.945], ["Y", 0.0731, 0.1304, 0.8297], ["Y", 0.4728, 0.5353, 0.712], ["O", 0.9359, 0.0284, 0.4816], ["O", 0.5436, 0.0324, 0.6262], ["Y", 0.1442, 0.8133, 0.6155], ["Y", 0.8942, 0.3595, 0.7699], ["O", 0.8767, 0.187, 0.8173], ["O", 0.5572, 0.43, 0.7709], ["O", 0.3798, 0.7486, 0.6112], ["O", 0.2515, 0.5032, 0.6965], ["B", 0.4349, 0.6329, 0.6136], ["O", 0.2371, 0.1421, 0.7905], ["O", 0.6345, 0.6502, 0.7262], ["Y", 0.4057, 0.8175, 0.9104], ["O", 0.2164, 0.4956, 0.8559], ["Y", 0.7786, 0.3807, 0.6567], ["O", 0.4619, 0.8165, 0.843], ["O", 0.6375, 0.6284, 0.4317], ["O", 0.5621, 0.2068, 0.5236], ["O", 0.7791, 0.241, 0.8832], ["Y", 0.6742, 0.1547, 0.5844], ["O", 0.0003, 0.5372, 0.4774], ["O", 0.2658, 0.4612, 0.953], ["O", 0.6289, 0.9197, 0.7464], ["O", 0.9292, 0.3469, 0.7027], ["Y", 0.0983, 0.3806, 0.9116], ["B", 0.7251, 0.9347, 0.7196], ["B", 0.636, 0.5139, 0.5081], ["N", 0.4885, 0.2415, 0.882], ["B", 0.5284, 0.2583, 0.7011], ["O", 0.5453, 0.7296, 0.9579], ["O", 0.8075, 0.7583, 0.4686], ["O", 0.4896, 0.2316, 0.6077], ["B", 0.3402, 0.5431, 0.9309], ["O", 0.9298, 0.7045, 0.8554], ["O", 0.4207, 0.7404, 0.7134], ["O", 0.1302, 0.1201, 0.4414]]}, "structure_after_r2scan": {"lattice_angstrom": [[10.99, 0.0, 0.0], [0.0, 10.99, 0.0], [0.0, 0.0, 31.93]], "sites_fractional": [["Si", 0.0121, 0.0361, 0.4344], ["Si", 0.23, 0.2249, 0.4295], ["Si", 0.9661, 0.4706, 0.4322], ["Si", 0.2767, 0.7835, 0.4322], ["Si", 0.4839, 0.9866, 0.4286], ["Si", 0.7604, 0.269, 0.4242], ["Si", 0.5159, 0.5342, 0.4312], ["Si", 0.7471, 0.7159, 0.4223], ["Ge", 0.1205, 0.3723, 0.391], ["Si", 0.3751, 0.1265, 0.3874], ["Ge", 0.1128, 0.8759, 0.3946], ["Si", 0.372, 0.6352, 0.3895], ["Ge", 0.6091, 0.3769, 0.3882], ["Si", 0.8784, 0.1314, 0.3864], ["Ge", 0.6304, 0.8748, 0.3889], ["Si", 0.8847, 0.612, 0.3829], ["Si", 0.002, 0.2524, 0.3433], ["Ge", 0.2453, 0.997, 0.3456], ["Si", 0.0023, 0.7496, 0.3448], ["Ge", 0.2489, 0.5014, 0.3464], ["Si", 0.4964, 0.2479, 0.3436], ["Ge", 0.7535, 0.003, 0.3441], ["Si", 0.5004, 0.7505, 0.3445], ["Ge", 0.7452, 0.4957, 0.3425], ["Si", 0.1236, 0.1264, 0.3012], ["Si", 0.3764, 0.3736, 0.3012], ["Si", 0.1236, 0.6264, 0.3012], ["Si", 0.3764, 0.8736, 0.3012], ["Si", 0.6236, 0.1264, 0.3012], ["Si", 0.8764, 0.3736, 0.3012], ["Si", 0.6236, 0.6264, 0.3012], ["Si", 0.8764, 0.8736, 0.3012], ["Si", 0.9986, 0.0014, 0.2591], ["Si", 0.2514, 0.2486, 0.2591], ["Si", 0.9986, 0.5014, 0.2591], ["Si", 0.2514, 0.7486, 0.2591], ["Si", 0.4986, 0.0014, 0.2591], ["Si", 0.7514, 0.2486, 0.2591], ["Si", 0.4986, 0.5014, 0.2591], ["Si", 0.7514, 0.7486, 0.2591], ["Ge", 0.1236, 0.3736, 0.2161], ["Si", 0.3764, 0.1264, 0.2161], ["Ge", 0.1236, 0.8736, 0.2161], ["Si", 0.3764, 0.6264, 0.2161], ["Ge", 0.6236, 0.3736, 0.2161], ["Si", 0.8764, 0.1264, 0.2161], ["Ge", 0.6236, 0.8736, 0.2161], ["Si", 0.8764, 0.6264, 0.2161], ["Si", 0.9986, 0.2486, 0.1721], ["Ge", 0.2514, 0.0014, 0.1721], ["Si", 0.9986, 0.7486, 0.1721], ["Ge", 0.2514, 0.5014, 0.1721], ["Si", 0.4986, 0.2486, 0.1721], ["Ge", 0.7514, 0.0014, 0.1721], ["Si", 0.4986, 0.7486, 0.1721], ["Ge", 0.7514, 0.5014, 0.1721], ["Si", 0.1236, 0.1264, 0.1291], ["Si", 0.3764, 0.3736, 0.1291], ["Si", 0.1236, 0.6264, 0.1291], ["Si", 0.3764, 0.8736, 0.1291], ["Si", 0.6236, 0.1264, 0.1291], ["Si", 0.8764, 0.3736, 0.1291], ["Si", 0.6236, 0.6264, 0.1291], ["Si", 0.8764, 0.8736, 0.1291], ["Si", 0.0006, 0.9993, 0.0846], ["Si", 0.2511, 0.2486, 0.0865], ["Si", 0.9941, 0.5076, 0.0868], ["Si", 0.2508, 0.7469, 0.0871], ["Si", 0.499, 0.0048, 0.0868], ["Si", 0.7607, 0.2398, 0.0891], ["Si", 0.5007, 0.4991, 0.0873], ["Si", 0.7515, 0.7501, 0.0857], ["Ge", 0.1129, 0.3694, 0.0465], ["Si", 0.386, 0.1378, 0.0423], ["Ge", 0.1193, 0.8617, 0.0421], ["Si", 0.3795, 0.6261, 0.0435], ["Ge", 0.6314, 0.3643, 0.051], ["Si", 0.8788, 0.1254, 0.0402], ["Ge", 0.6291, 0.8819, 0.0437], ["Si", 0.8764, 0.6342, 0.04], ["Si", 0.9731, 0.2782, 0.9988], ["Ge", 0.2757, 0.9786, 0.0078], ["Si", 0.0176, 0.7287, 0.9917], ["Ge", 0.2235, 0.516, 0.0056], ["Si", 0.5364, 0.2408, 0.0011], ["Ge", 0.7285, 0.0273, 0.9954], ["Si", 0.4864, 0.7731, 0.0042], ["Ge", 0.758, 0.4805, 0.0051], ["N", 0.4928, 0.5284, 0.4848], ["B", 0.4711, 0.4604, 0.7947], ["O", 0.7383, 0.8608, 0.6745], ["B", 0.501, 0.2874, 0.8437], ["Y", 0.5434, 0.7445, 0.777], ["O", 0.1414, 0.1769, 0.5958], ["B", 0.5122, 0.1163, 0.6379], ["Y", 0.9023, 0.638, 0.5209], ["O", 0.0821, 0.0955, 0.6601], ["O", 0.7911, 0.9843, 0.7331], ["B", 0.5011, 0.9198, 0.8416], ["B", 0.3087, 0.4058, 0.851], ["O", 0.0086, 0.2594, 0.8668], ["O", 0.3859, 0.8682, 0.9827], ["Y", 0.6513, 0.1039, 0.9032], ["O", 0.6079, 0.33, 0.6873], ["B", 0.9134, 0.0557, 0.5205], ["B", 0.6046, 0.1534, 0.4875], ["Y", 0.4062, 0.0394, 0.7425], ["O", 0.7104, 0.3395, 0.5875], ["O", 0.989, 0.5165, 0.8856], ["O", 0.1345, 0.2293, 0.5217], ["O", 0.1585, 0.6858, 0.6825], ["Y", 0.1142, 0.2932, 0.6719], ["N", 0.649, 0.5271, 0.9631], ["Y", 0.4943, 0.3537, 0.5639], ["B", 0.2026, 0.1947, 0.7566], ["O", 0.4636, 0.5174, 0.9248], ["O", 0.2184, 0.7586, 0.5501], ["B", 0.1892, 0.5771, 0.6867], ["B", 0.2453, 0.089, 0.9293], ["O", 0.7463, 0.9769, 0.8549], ["O", 0.4732, 0.5362, 0.6447], ["B", 0.0921, 0.1715, 0.5561], ["O", 0.2214, 0.8493, 0.8907], ["O", 0.823, 0.5394, 0.7535], ["B", 0.8915, 0.2188, 0.8568], ["O", 0.8586, 0.3687, 0.441], ["O", 0.1997, 0.0645, 0.8891], ["Y", 0.9017, 0.006, 0.67], ["B", 0.9192, 0.5768, 0.8571], ["O", 0.0406, 0.9455, 0.8635], ["Y", 0.7002, 0.8885, 0.4993], ["B", 0.3739, 0.2399, 0.8994], ["B", 0.7616, 0.5797, 0.7166], ["O", 0.2793, 0.3068, 0.879], ["O", 0.5265, 0.975, 0.8036], ["O", 0.2044, 0.0147, 0.9594], ["O", 0.0046, 0.4083, 0.6279], ["O", 0.9874, 0.1021, 0.5511], ["O", 0.4297, 0.5439, 0.5733], ["O", 0.4352, 0.5683, 0.7783], ["B", 0.7526, 0.4449, 0.5673], ["O", 0.4978, 0.9729, 0.8807], ["O", 0.2969, 0.6436, 0.9152], ["B", 0.5401, 0.4594, 0.9536], ["O", 0.3837, 0.8853, 0.4453], ["O", 0.358, 0.9059, 0.6899], ["N", 0.3327, 0.8352, 0.7604], ["O", 0.9689, 0.8514, 0.6359], ["O", 0.7365, 0.2677, 0.7659], ["Y", 0.836, 0.709, 0.6274], ["N", 0.6856, 0.4893, 0.5318], ["Y", 0.5243, 0.821, 0.6549], ["B", 0.2525, 0.78, 0.7847], ["O", 0.7935, 0.0389, 0.5319], ["Y", 0.1361, 0.6706, 0.8717], ["O", 0.4976, 0.3527, 0.9695], ["O", 0.1724, 0.7337, 0.8074], ["N", 0.5666, 0.8037, 0.5383], ["O", 0.1118, 0.6156, 0.9833], ["O", 0.0394, 0.7724, 0.5082], ["B", 0.1489, 0.9448, 0.8833], ["O", 0.77, 0.9728, 0.9449], ["O", 0.0547, 0.2456, 0.9589], ["O", 0.3175, 0.325, 0.544], ["O", 0.5547, 0.0412, 0.4716], ["O", 0.1979, 0.9711, 0.6123], ["O", 0.4944, 0.1365, 0.681], ["Y", 0.849, 0.8478, 0.8971], ["O", 0.7118, 0.6687, 0.8027], ["O", 0.8732, 0.3798, 0.9833], ["O", 0.2425, 0.7297, 0.479], ["O", 0.0272, 0.6195, 0.6033], ["O", 0.8047, 0.149, 0.6382], ["O", 0.5402, 0.2049, 0.7454], ["B", 0.6505, 0.6517, 0.9451], ["O", 0.5883, 0.2389, 0.817], ["N", 0.422, 0.3888, 0.8285], ["N", 0.8533, 0.5136, 0.583], ["O", 0.7253, 0.7011, 0.9185], ["B", 0.6556, 0.7642, 0.5675], ["N", 0.6188, 0.1374, 0.9756], ["O", 0.2869, 0.2817, 0.4724], ["O", 0.6387, 0.7241, 0.6082], ["O", 0.8118, 0.5542, 0.6786], ["Y", 0.7194, 0.0669, 0.7971], ["O", 0.2544, 0.2091, 0.7186], ["Y", 0.4031, 0.6948, 0.5316], ["O", 0.1019, 0.2555, 0.7719], ["O", 0.6949, 0.2049, 0.4645], ["B", 0.3602, 0.8094, 0.7168], ["O", 0.8606, 0.5147, 0.8237], ["O", 0.7818, 0.7749, 0.5568], ["B", 0.9691, 0.5074, 0.6041], ["B", 0.1571, 0.7578, 0.513], ["B", 0.7913, 0.5833, 0.7944], ["B", 0.6128, 0.287, 0.7754], ["O", 0.3305, 0.176, 0.9341], ["B", 0.2479, 0.2808, 0.514], ["B", 0.1415, 0.0722, 0.6224], ["O", 0.9812, 0.785, 0.9476], ["Y", 0.0963, 0.1203, 0.8286], ["Y", 0.499, 0.5109, 0.7095], ["O", 0.9451, 0.0198, 0.4805], ["O", 0.558, 0.008, 0.6248], ["Y", 0.157, 0.7828, 0.6167], ["Y", 0.9122, 0.3402, 0.7697], ["O", 0.8987, 0.1644, 0.8157], ["O", 0.5665, 0.4099, 0.7708], ["O", 0.3778, 0.7158, 0.6144], ["O", 0.2217, 0.468, 0.6909], ["B", 0.4263, 0.5986, 0.6125], ["O", 0.2501, 0.1048, 0.7833], ["O", 0.6511, 0.6334, 0.7202], ["Y", 0.4143, 0.8093, 0.9092], ["O", 0.2234, 0.4924, 0.8522], ["Y", 0.8078, 0.3509, 0.6539], ["O", 0.472, 0.796, 0.8415], ["O", 0.6342, 0.6239, 0.4293], ["O", 0.5735, 0.1929, 0.5255], ["O", 0.7931, 0.2258, 0.8797], ["Y", 0.6903, 0.131, 0.5841], ["O", 0.9988, 0.5266, 0.4765], ["O", 0.2669, 0.4592, 0.9527], ["O", 0.5891, 0.8992, 0.7268], ["O", 0.9418, 0.3053, 0.7038], ["Y", 0.1008, 0.3745, 0.9116], ["B", 0.7068, 0.9126, 0.7126], ["B", 0.597, 0.5121, 0.5064], ["N", 0.4903, 0.2367, 0.8838], ["B", 0.5534, 0.2303, 0.7029], ["O", 0.5477, 0.7281, 0.959], ["O", 0.8008, 0.7451, 0.4687], ["O", 0.508, 0.2109, 0.6112], ["B", 0.3423, 0.5392, 0.9305], ["O", 0.9339, 0.6991, 0.8556], ["O", 0.4248, 0.7073, 0.7067], ["O", 0.1331, 0.1178, 0.4425]]}, "definitions": "The barrier for holes is the channel's valence edge less the insulator's, and that for electrons is the insulator's conduction edge less the channel's. By our own rule, the glass's valence edge passes over one filled level for every 20 anions, which in oxides usually puts it 0.2 to 0.7 eV under the highest, and with nitrogen can put it further. Its conduction edge passes over up to as many empty levels that are spread over fewer than ten atoms.", "run_times": ["r²SCAN and HSE06 on the channel's crystal in our DFT code (8 atoms): 120 s on 16 vCPUs (Intel Xeon).", "melt, quench and vibrations of the glass with PET-MAD, 6 runs (114 atoms): 2,441 to 2,933 s each on 4 vCPUs (AMD EPYC).", "r²SCAN relaxation of the glass in our DFT code, 6 runs (114 atoms): 241 to 974 s each on 16 vCPUs (AMD EPYC, Intel Xeon).", "levels of the glass in our DFT code, once with HSE06 and twice with dielectric-dependent PBE0, 6 runs (114 atoms): 187 to 387 s each on 16 vCPUs (AMD EPYC, Intel Xeon).", "melt and quench of the insulator on the channel with PET-MAD, 10 runs (237 atoms): 617 to 4,186 s each on 16 vCPUs (AMD EPYC, Intel Xeon).", "r²SCAN relaxation of the stack in our DFT code, 10 runs (237 atoms): 182 to 443 s each on 16 vCPUs (AMD EPYC, Intel Xeon)."]}